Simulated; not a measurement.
{"film": "amorphous In–Ga–Zn oxide (In:Ga:Zn = 1:1:2)", "defect": "one or two trapped holes", "series": "Trapped holes in amorphous In–Ga–Zn oxide (In:Ga:Zn = 1:1:2), from site to site", "method": "Plane-wave PAW DFT in our DFT code, at the one k-point (¼, ¼, ¼) and at the film's own fixed lattice. r²SCAN found the structures, with the middle of a smooth cutoff at 330 eV in the searches and then at 540 eV. HSE06, DD-PBE0 and HISS are single points at those structures, at 510 eV. DD-PBE0 has 1/ε∞ = 0.28 of exact exchange, by the film's calculated ε∞, and HISS is a double range-separated hybrid. An even number of electrons was relaxed without spin, and then tested for a lower magnetic state in r²SCAN, but not in the hybrids. \"HSE06, relaxed\" is no single point, but has each structure converged again in HSE06. At each charge DFT relaxed starting structures about the site. Where a first round of those gave a form of the wanted sort, with an even number of electrons, a learned potential proposed more. The lowest form of that sort was taken, which needn't be the lowest in the cell. Where hops were searched, it then settled, step by step, into any lower minimum that it reaches with its charge kept, either over less than 0.2 eV or, if that minimum is no hop away, by a way no higher than its lowest hop. The film wasn't annealed about it. No atom comes or goes, and charge 0 is the perfect film. At +2 two O are bonded, as a peroxide. The first starts lay within about 3.5 Å of the chosen O, and were followed wherever they relaxed to. At +1 one hole is trapped, within 4.2 Å of the chosen O, and may lie on other atoms. A single hole counts as trapped if two atoms have at least 0.45 of its spin in r²SCAN, by Hirshfeld's moments. r²SCAN tends to spread a hole, and to distort the film too little about it. It may find none where a hybrid would, and the hybrids' single points may bind one too weakly. That, or a missed form, would make the correlation energy U too low. So a hole was also relaxed in HSE06 directly, with the metals pushed back from one O near the defect, and the spin set there. It began from r²SCAN's lowest minimum, or from the form with no hole, and r²SCAN's starts may include its result. In \"HSE06, relaxed\", levels and comparisons between sites take the lower of the two forms, unless that hole went over 4.2 Å away. Where it's over 0.1 eV the lower, those comparisons leave out the other methods' values that involve this charge, as a film's means always do. They leave out those values in every method where HSE06's hole didn't stay at the defect, and r²SCAN's lies over 0.2 eV above one that spread or went elsewhere. A formation energy has the Fermi level at the same method's conduction edge and has Kumagai and Oba's correction for a charge's images. A level (q/q′) is the Fermi level at which those charges' lowest forms tie. Unless they say otherwise, levels are counted from the same method's conduction edge in the perfect cell, with its atoms at rest, so a positive one is in the band. The valence edge is that cell's highest filled level, and a level under it means that the holes would rather be in the band. Two charges' forms may lie at different places, and what is calculated from both then includes the energy of that move. The edges are from a 2×2×2 mesh through Γ. Electrons that spread over more than a quarter of the atoms are the band's, and give no value. Atoms' charges and spins, lengths and harmonic wavenumbers are r²SCAN's, the last with all but the defect's own atoms held. A free energy adds the ideal gases, those atoms' modes and an O₂'s spin states, less the chosen O's three modes for each O of the film that those atoms include or replace, and no other change in the film's vibrations or edges. To see whether the glass itself had relaxed, each of r²SCAN's forms was undone and relaxed, which can miss a gain. A form one hop away wasn't, and may include one. It's the end of a hop that was recorded, and others may end lower. In, Ga and Zn count as bonded to O, F or N within 2.65, 2.35 and 2.5 Å, and to Cl within 0.35 more. Two anions are bonded within 2.1 Å, or 2.3 with Cl. A metal's count of O leaves out an added O₂. Its bond to O is broken or made if it passes that length by 0.15 Å on both sides. Coordinates are in Å from the middle of the defect's anions, or from the O that has most of a lone hole, as are a form's distances to the chosen site and to other forms. The film's change leaves out any atom that is added or taken out, with its bonds.", "film's_making": "The film is modelled by 8 cubic, periodic and stoichiometric cells of 162 atoms, with no surface and no hydrogen of their own. A learned potential cooled each from a melt, at 30 K/ps from 1,900 to 700 K, at no pressure. Most compositions were cooled more slowly, but those like this one then tend to crystallise. r²SCAN relaxed the cells to zero pressure, though a cube keeps a shear stress of about 1 GPa, and aged them: it put a vacancy (neutral, and +2) or a proton at each O, or a hydride beside each metal atom, relaxed, undid that and relaxed again, and kept any form that was over 0.04 eV lower with no O–O or metal–metal bond. A wider search can still find lower ones. A sputtered or ALD film isn't made so, and its structure may differ.", "known_errors": "At 30 sites of ten such defects in three compositions, r²SCAN's search was repeated with up to twice the starts and other random shakes. Of their 55 forms, 51 kept their energy within 0.05 eV. The other four differed by 0.3 to 0.5 eV (20 to 35% of r²SCAN's mean gap), two each way, so a search can miss a lower form. In cells four times as large, relaxed again in r²SCAN at the lower cutoff and with no new search, 55 formation energies moved by 0.13 eV, and 39 levels by 0.12 (root mean squares; both about 9% of that gap). Those of charged added O, of two holes and of two trapped electrons moved by up to 0.5. One lone hole spread further there. At the same structures, 16 r²SCAN levels differed in VASP by 0.04 eV, and 47 formation energies by 0.08 (root mean squares; 3 and 6% of that gap). From each method's conduction edge, 27 two-electron levels of added O, and of N, F or Cl in an O's place, lay on average 0.60 eV higher in r²SCAN than in the RPA with G₀W₀'s edge, and 0.42 higher in HSE06 (20 and 14% of G₀W₀'s gap). DD-PBE0's and HISS's differed from the RPA's by 2 and 4% of it (root mean squares).", "lab_check": "No energy or level of this defect in an amorphous film was compared with a measurement, so those and their trends with composition are unchecked. We found no sound measured energy of a peroxide of In, Ga or Zn. In crystals, the enthalpies of making Li₂O₂, SrO₂ and BaO₂ from their metals' oxides and O₂ were compared with measured ones, at 298 K and with r²SCAN's harmonic modes. HSE06's were too high by 0.29 eV for each added O (a root mean square; 49% of their size), which misses our bar of 0.2 eV, DD-PBE0's by 49%, HISS's by 41% and r²SCAN's by 27%. HSE06's changes between metals were off by 17% of the measured changes, within our bar of 50%. In crystalline β-Ga₂O₃ a spin resonance is put down to a hole that traps itself on one O, though that is disputed. r²SCAN's search found none there, which is a miss. HSE06's direct relaxation was added after that, and so doesn't count, but traps one, with its level 0.14 eV (3% of the gap) over the valence edge. HSE06's gap of amorphous InGaZnO₄ is 21% under measured ones, and DD-PBE0's and HISS's are 8 to 9% over.", "cell": {"atoms": "In18 Ga18 Zn36 O90", "side_Å": 12.91, "film's_density_g/cm³": 5.67}, "site": "cell 7, site 138, an O that was chosen for having the largest share of its cell's highest filled level in r²SCAN, though its defect then led to a lower form of the cell", "that_O_in_the_perfect_film": {"its_metals_(and_how_many_O_each_has)": "Zn at 1.95 Å (4 O), Zn at 2.02 Å (5 O), In at 2.12 Å (5 O), In at 2.35 Å (6 O)", "Bader_charge_e": -1.28, "electron's_potential_energy_over_the_mean_at_O_eV": -0.17, "atoms_within_3.5_Å_of_it_xyz": "O 0.00 0.00 0.00; Zn -0.10 -1.78 0.78; Zn 1.01 -0.32 -1.72; In -1.79 1.12 -0.13; In 0.85 0.75 2.06; O -1.25 1.54 1.92; O 2.62 -0.98 -0.72; O 1.25 -1.52 2.28; O 2.13 1.55 -1.49; O -1.71 -1.83 1.92; O -0.89 2.87 -1.02; O 1.29 2.69 1.41; Ga 3.27 0.69 -0.24; O 0.72 -3.31 -0.01; O 0.53 -1.90 -2.77; O -3.38 0.02 0.90"}, "cell's_gap_eV": {"r²SCAN": 1.45, "HSE06": 2.59, "DD-PBE0": 3.59, "HISS": 3.51, "HSE06, relaxed": 2.65}, "calculated_static_permittivity_in_the_correction": 11.5, "charges": [{"charge": "+2", "starting_structures": "51, of which 4 shared their charge with a band, or had no bond to hold it", "it_is": "a peroxide ion", "bonds": ["O–O at 1.502 Å"], "its_anions": [{"atom": "O", "its_metals_(and_how_many_O_each_has)": "Zn at 2.10 Å (4 O), In at 2.18 Å (5 O)", "Bader_charge_e": -0.69}, {"atom": "O", "its_metals_(and_how_many_O_each_has)": "Ga at 2.02 Å (4 O), Zn at 2.03 Å (4 O), Zn at 2.41 Å (5 O)", "Bader_charge_e": -0.71}], "from_the_chosen_site_Å": 3.76, "film's_change": {"furthest_move": "O by 1.24 Å", "move_over_0.5_Å": "4 O, 1 In and 4 Zn", "bonds_broken": "2 In–O and 4 Zn–O", "bonds_made": "3 In–O and 5 Zn–O"}, "atoms_within_3.5_Å_xyz": "O 0.34 -0.06 -0.66; O -0.34 0.06 0.66; Ga 0.88 -0.75 2.04; Zn -1.59 1.66 0.57; In -1.16 0.36 -2.18; Zn 2.36 0.53 -0.62; Zn -1.55 -2.02 0.85; O 2.43 -0.34 1.13; O 0.29 -2.39 1.46; O -1.10 2.33 -1.18; O -2.57 -0.99 -1.18; Zn 1.08 -1.92 -2.29", "its_own_atoms'_wavenumbers_cm⁻¹": [805, 556, 456, 271, 243, 212], "formation_energy_eV": {"r²SCAN": 2.86, "HSE06": 3.33, "DD-PBE0": 4.18, "HISS": 4.17, "HSE06, relaxed": 3.41}, "of_which_the_images'_correction_in_r²SCAN_eV": 0.42}, {"charge": "+1", "starting_structures": "12, of which 11 trapped their charge on other atoms", "no_form_in_r²SCAN": "Its form didn't keep its charge in place at the full cutoff.", "the_hole_as_it_relaxed_in_HSE06_directly,_with_that_method's_lengths_and_spins": {"atoms_with_at_least_0.1_of_the_hole's_spin": [{"atom": "O", "its_metals_(and_how_many_O_each_has)": "Ga at 1.90 Å (4 O), Zn at 1.92 Å (4 O), Zn at 2.09 Å (4 O)", "spin": 0.46}, {"atom": "O", "its_metals_(and_how_many_O_each_has)": "Zn at 1.98 Å (4 O), Zn at 2.04 Å (4 O), In at 2.06 Å (5 O)", "spin": 0.46, "from_the_first_Å": 2.28}], "from_the_chosen_site_Å": 2.82, "from_the_other_charges'_forms_Å": {"+2": 1.1}, "film's_change": {"furthest_move": "In by 1.17 Å", "move_over_0.5_Å": "1 In, 4 Zn and 2 O", "bonds_broken": "2 In–O and 4 Zn–O", "bonds_made": "3 In–O and 3 Zn–O"}, "formation_energy_eV": {"HSE06, relaxed": 1.96}}}], "levels_from_the_conduction_edge_eV": {"(+2/0)": {"r²SCAN": -1.43, "HSE06": -1.67, "DD-PBE0": -2.09, "HISS": -2.08, "HSE06, relaxed": -1.7}, "(+2/+1)": {"HSE06, relaxed": -1.45}, "(+1/0)": {"HSE06, relaxed": -1.96}}, "those_levels_over_the_valence_edge_eV": {"(+2/0)": {"r²SCAN": 0.02, "HSE06": 0.93, "DD-PBE0": 1.5, "HISS": 1.43, "HSE06, relaxed": 0.95}, "(+2/+1)": {"HSE06, relaxed": 1.2}, "(+1/0)": {"HSE06, relaxed": 0.69}}, "correlation_energy_U,_the_second_electron's_level_less_the_first's_eV": {"HSE06, relaxed": -0.51}, "notes": ["Adding this defect and undoing it lowered the cell by 1.50 eV in r²SCAN, so the search began again from the lower cell, in which the chosen O may have moved, and all values are counted from that.", "At charge +2, a lower form was kept from the search before that. Its film's change may include the difference between the two cells."], "note_on_the_runs": "A run of rough relaxations has up to four, with the time of all and the steps of the longest.", "run_times": ["rough r²SCAN relaxations of a search, in our DFT code, 77 runs (162 atoms): 98 to 2,568 s each on 4 vCPUs (AMD EPYC, Intel Xeon).", "relaxations with a learned potential, and not DFT, 3 runs (162 atoms): 6 to 8 s each on one shared H100.", "r²SCAN relaxation and single point, in our DFT code, 5 runs (162 atoms): 237 to 1,450 s each on 8 vCPUs (AMD EPYC, Intel Xeon).", "single points in HSE06, DD-PBE0, HISS, with the search for lower states, in our DFT code, 3 runs (162 atoms): 39 to 119 s each on one H100.", "HSE06 relaxation and single point, in our DFT code, 4 runs (162 atoms): 28 to 93 s each on one H100.", "r²SCAN force constants by finite differences, in our DFT code, 2 runs (162 atoms): 155 to 383 s each on 8 vCPUs (AMD EPYC).", "r²SCAN relaxation and single point, in our DFT code (162 atoms): 19 s on one H200.", "rough r²SCAN relaxations of a search, in our DFT code (162 atoms): 50 s on 8 vCPUs (AMD EPYC).", "HSE06 relaxation and single point, in our DFT code (162 atoms): 535 s on 16 vCPUs (Intel Xeon).", "single points in r²SCAN, HSE06, DD-PBE0, HISS, with the search for lower states, in our DFT code (162 atoms): 2,414 s on 32 vCPUs (AMD EPYC).", "single points in HSE06, with the search for lower states, in our DFT code (162 atoms): 43 s on one H100."]}